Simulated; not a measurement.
{"formula": "Mg5Pd6Si", "space_group": "Cmmm", "property": "optical response and colour of a metal", "method": {"name": "r²SCAN", "program": "dft", "known_error": "In our tests on 21 metals, its reflectance near 633 nm missed the measured one by 4 percentage points in the median, but by 19 to 28 in copper, TiN and AuAl₂, and in an earlier test by 38 in VN."}, "notes": ["The spectrum is that of independent particles, without local fields or spin–orbit coupling. The free electrons' damping isn't calculated, but taken as 0.1 eV. The transitions between bands are smeared by 0.1 eV, and their lifetimes, which would smooth peaks and dips, are left out.", "A reflectance is a flat surface's at normal incidence, and the colour is that of its mirror reflection in daylight. They and ε are means over polarisations. The film is free-standing and has that mean ε, and the sunlight is AM1.5G. The sphere is far smaller than the wavelength, and a value for a range is a mean over photon energy. The dip is the lowest clear local minimum from 390 to 750 nm, and its place is only rough.", "The lowest plasmon is taken as the first energy at which ε₁ rises through zero with an ε₂ under 2, or under 5 if that zero is sharp. The strongest peak of energy loss can lie far higher. Over 8 eV ε₁ often grazes zero, so the plasmon can be many eV wide, and another zero could have counted. Its energy hasn't been tested against measurement."], "structure": {"cell": {"a": 4.459, "b": 13.365, "c": 6.158}, "sites": [["Mg", "2a", 0, 0, 0], ["Mg", "4i", 0, 0.3305, 0], ["Mg", "4j", 0, 0.3287, 0.5], ["Pd", "4l", 0, 0.5, 0.2667], ["Pd", "8n", 0, 0.1563, 0.2605], ["Si", "2d", 0, 0, 0.5]], "relaxed_in": "r²SCAN", "starting_structure": "a calculated one from the Alexandria database"}, "values": {"unscreened_plasma_energy_of_free_electrons_eV": 6.32, "least_unscreened_plasma_energy_over_polarisations_eV": 5.62, "polarisation_of_plasmon_and_onset": "along a", "lowest_plasmon_eV": 15.4, "interband_onset_eV": null, "reflectance_percent": {"450 nm": 38, "550 nm": 57, "633 nm": 70, "650 nm": 72}, "permittivity_at_633_nm": {"ε1": -8.4, "ε2": 6.3}, "dip_in_reflectance": {"wavelength_nm": 430, "reflectance_percent": 36}, "interband_ε2": {"0.5 eV": 79, "0.75 eV": 30, "1 eV": 16, "1.25 eV": 9.3, "1.5 eV": 6.0, "2 eV": 5.9, "3 eV": 7.2, "5 eV": 4.9}, "plasmonic_quality_−ε1/ε2_at_633_nm": 1.3, "colour_CIELAB": {"L*": 81, "a*": 3, "b*": 19, "C*": 20}, "sunlight_absorbed_by_an_opaque_piece_percent": 27, "daylight_through_a_10_nm_film_percent": 50, "width_of_hyperbolic_range_eV": 0.0, "absorption_of_a_small_sphere_in_water_um2_per_um3": {"400 to 700 nm": 34, "700 to 1350 nm": 2.9}, "mean_interband_ε2_from_800_to_2500_nm": 22}, "ground_state": {"method": "r²SCAN", "program": "dft", "energy_above_hull_meV_per_atom": 10, "magnetic_order": "none"}, "notes_on_the_results": {"notes": ["The free electrons' plasma energy is 6.32 eV (6.7 along a, 6.6 along b and 5.6 along c). The plasmon is given for light polarised along a, where the crystal conducts best. That polarisation's ε₁ first rises through zero at 2.77 eV, but with an ε₂ of 6.2 that is too damped to count as a plasmon. The lowest zero that is sharp, or has little loss, is the plasmon at 15.40 eV.", "Up to 8 eV, the mean ε₂ of the transitions between bands has a local peak of 8.4 at 3.5 eV. For light polarised along a, the ε₂ of the transitions between bands is already over 1 at 0.3 eV, the lowest energy that is looked at, so no onset is given. A clear window, in which it stays under 1 just above the plasmon, is looked for only where the plasmon lies under 5 eV.", "At 633 nm, depending on the polarisation, it reflects 73% along a, 72% along b and 65% along c, a contrast of 7 points by the unrounded values.", "Between 0.5 and 5 eV, a small sphere of it in water absorbs with its most prominent peak at 2.56 eV, where its cross-section for each volume is 44 μm² per μm³ and ε is −2.0 + 5.5i for the polarisation that absorbs most. By 5 eV that cross-section has risen further, to 86. The sphere's plasmon needs ε₁ near −3.5 and a small ε₂.", "From 2.78 eV to 3.44 eV, ε₁ is negative for one polarisation and positive for another, and that is the widest of several such stretches. But to count as hyperbolic it has to be larger in size than ε₂ in both, and no such range is 0.05 eV wide. Within that stretch it comes nearest at 3.04 eV, where ε is 0.15 + 7.7i along a, −0.46 + 7.5i along b and 0.62 + 7.1i along c."]}, "run_times": {"this_property": ["r²SCAN single point with independent-particle optics (12 atoms, 320 k-points, 80-point k-mesh for the optics, 170 bands, k·p interpolation between the k-points): 2.3 min on 4 vCPUs (AMD EPYC)."]}}